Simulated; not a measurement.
{"formula": "Na3H2F", "space_group": "C2/c", "property": "electric field gradients and quadrupole couplings", "method": {"name": "r²SCAN", "program": "dft", "known_error": "In our tests on 74 crystals, 83 quadrupole couplings of various elements lay typically 10% from the measured ones, and within 25% four times in five, though small ones can be far off."}, "notes": ["The gradients are for atoms at rest. Vzz is the tensor's principal value of largest size. A coupling is the size of eQVzz/h, for the isotope's tabulated quadrupole moment Q (Stone, IAEA, INDC(NDS)-0833, 2021). A site's number counts its element's sites in the structure's order.", "Our tests had no ²H.", "The remaining notes are on the crystal's structure and ground state.", "The gap in r²SCAN is typically 20 to 30% too narrow, by our tests."], "caution": "Some of these results are doubtful; see the notes after them.", "values": {"sites": {"Na1": {"Vzz_1e21_V_per_m2": 0.042, "asymmetry": 0.95, "Vzz_axis": "towards a neighbouring F", "isotope": "23Na", "quadrupole_coupling_size_MHz": 0.105, "highest_NQR_line_MHz": 0.06}, "Na2": {"Vzz_1e21_V_per_m2": -0.027, "asymmetry": 0.83, "Vzz_axis": "at 61° to its shortest bond (to F)", "isotope": "23Na", "quadrupole_coupling_size_MHz": 0.068, "highest_NQR_line_MHz": 0.038}, "H1": {"Vzz_1e21_V_per_m2": -0.007, "asymmetry": 0.27, "isotope": "2H", "quadrupole_coupling_size_MHz": 0.0005, "highest_NQR_line_MHz": 0.0004}, "H2": {"Vzz_1e21_V_per_m2": -0.033, "asymmetry": 0.35, "isotope": "2H", "quadrupole_coupling_size_MHz": 0.0023, "highest_NQR_line_MHz": 0.0019}, "F": {"Vzz_1e21_V_per_m2": -0.105, "asymmetry": 0.66}}}, "structure": {"cell": {"a": 5.786, "b": 9.995, "c": 5.777, "beta": 109.65}, "sites": [["Na", "4c", 0.25, 0.25, 0], ["Na", "8f", 0.2431, 0.0809, 0.5029], ["H", "4e", 0, 0.2489, 0.25], ["H", "4e", 0, 0.5831, 0.25], ["F", "4e", 0, 0.9171, 0.25]], "relaxed_in": "r²SCAN", "starting_structure": "a calculated one from the Alexandria database"}, "ground_state": {"method": "r²SCAN", "program": "dft", "energy_above_hull_meV_per_atom": 6, "magnetic_order": "none"}, "notes_on_the_results": {"notes": ["Where the asymmetry is near 1, Vzz's sign and axis say little."]}, "run_times": {"this_property": ["r²SCAN single point with electric field gradients (12 atoms, 252 k-points): 12 s on 4 vCPUs (Intel Xeon)."]}}